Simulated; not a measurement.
{"formula": "ZrCo6Ge6", "space_group": "P6/mmm", "property": "phonon-limited electrical resistivity", "method": {"name": "An attempt at harmonic phonons and their coupling to the electrons by linear response in r²SCAN, without spin–orbit coupling", "program": "dft", "known_error": "In our tests, several metals that have been made had an imaginary phonon in PBEsol, and of the 48 that didn't, three had one in r²SCAN."}, "notes": ["The remaining notes are on the crystal's structure and ground state.", "r²SCAN puts the magnetic metals Cr, Fe and Co too low in energy beside many of their compounds, so one that has been made can seem unstable, most of all where that element is among its competing phases."], "structure": {"cell": {"a": 5.021, "c": 7.684}, "sites": [["Zr", "1a", 0, 0, 0], ["Co", "6i", 0.5, 0, 0.2504], ["Ge", "2c", "1/3", "2/3", 0], ["Ge", "2d", "1/3", "2/3", 0.5], ["Ge", "2e", 0, 0, 0.3404]], "relaxed_in": "r²SCAN", "starting_structure": "a measured one from the Crystallography Open Database"}, "values": {"resistivity_300K_microohm_cm": null}, "ground_state": {"method": "r²SCAN", "program": "dft", "energy_above_hull_meV_per_atom": 60, "magnetic_order": "none"}, "notes_on_the_results": {"notes": ["No value is given. In r²SCAN it has an imaginary harmonic phonon, of 9.2i meV at q = (0, 0, 0.5) in the reciprocal axes of the cell that is given. The crystal may distort, or be held by its atoms' own motion, or the functional may be wrong. In that phonon, Co has 100% of the atoms' mean square displacement. That displacement is 100% in the plane of a and b. Of the mean square motion between Co and its nearest neighbours (Ge and Co), 10% is along the bonds and the rest across them."]}, "run_times": {"this_property": ["r²SCAN single point, 2 runs (13 atoms): 8 s (75 k-points) and 16 s (700 k-points) on 4 vCPUs (AMD EPYC).", "r²SCAN relaxation (13 atoms, 320 k-points, 2 steps): 6 s on 16 vCPUs (AMD EPYC).", "r²SCAN DFPT electron–phonon coupling with its ground state, Boltzmann resistivity and Eliashberg equations, stopped early after an imaginary phonon (13 atoms, 144 k-points, 18-point q-mesh): 2.5 min on 60 vCPUs (Intel Xeon).", "Together these used 2.6 vCPU-hours."]}}